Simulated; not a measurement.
{"reaction": "Rh(allyl)3 → Rh(allyl)2 + allyl", "what": "Loss of allyl from tris(allyl)rhodium as a radical, in the gas", "ligands": {"allyl": "allyl"}, "about": "Each species is calculated as one uncharged molecule in vacuum, in its lowest form found, whatever its form in a real solid, liquid or vapour. Molecules are chosen to fill series, and some have never been made.", "series": ["Loss of allyl from M(allyl)3 as a radical, in the gas", "Loss of X from RhX3 as a radical, in the gas"], "method": {"program": "The DFT code, in Gaussian basis sets, with all electrons and scalar relativity (X2C).", "structures": "Shapes, conformers and spins were searched with the learned potential OrbMol-v2. The lowest few of each spin were then relaxed in PBE0-D3(BJ), which also gave the harmonic vibrations. That used x2c-TZVPPall on C and H, and the energies' basis on other atoms.", "energies": "Single points on those structures, each with a search for lower electronic states, in x2c-TZVPPall (quadruple zeta from K on) with added diffuse functions, and with no counterpoise correction. Open shells are unrestricted, and so is a singlet where that lowers it. Each species has the spin that is lowest in ωB97M-V, which is the main method. ωB97M(2) is a double hybrid. Its second-order term can fail badly for a partly filled d shell, above all in the first row.", "CCSD(T)": "On restricted Hartree–Fock orbitals, in x2c-TZVPPall, plus MP2's change on going to x2c-QZVPPall with added diffuse functions. Hf to Hg instead have cc-pwCVTZ-PP and cc-pwCVQZ-PP, with core potentials. The valence is correlated, with any shells just under it, and the rest is frozen. It isn't extrapolated to a complete basis. Where CCSD(T)'s reference wasn't Hartree–Fock's lowest determinant, both runs of MP2 kept that reference, by maximum overlap. ", "thermal_terms": "An ideal gas at 1 bar, of rigid rotors with PBE0-D3(BJ)'s unscaled harmonic vibrations. The entropy of modes under about 100 cm⁻¹ is damped by Grimme's formula. Only one conformer counts, so entropies and free energies of floppy molecules are rough. All the methods share these terms, and the spin–orbit shift.", "charges_and_bond_orders": "Intrinsic charges and spin populations come from the DFT code's own form of intrinsic atomic orbitals, and bond orders are Wiberg–Mayer indices in similar orbitals.", "spin_orbit_coupling": "Its shift is that of self-consistent two-component PBE0, in a triple-zeta basis with spin–orbit core potentials on heavy atoms. A light degenerate radical has its first-order lowering instead, and a free F, Cl or Br atom has its hydride's shift plus that lowering (an atom's from the DFT code's built-in PBE atom)."}, "check_against_measurements": "This reaction counts as unchecked, as the check had too few cases like it. On 30 measured transition metals' bond enthalpies (nearly all to F, Cl or methyl, and none of them to Zr or Hf), ωB97M-V is off by a mean of 18 kJ/mol (4.8%), and passes the marks that were set beforehand.", "check_of_the_search": "Of 139 random reactions that were searched again, with 2.5 times the effort and other random starts, 0 of 263 species and 2 of 32 saddles came out over 4 kJ/mol lower. The largest fall in a barrier was 41 kJ/mol (13%). The reaction enthalpies moved by a mean of 0.1 kJ/mol (0.04%). That leaves out 1 whose repeat hadn't ended.", "doubts": ["Some of these results are doubtful; see the notes after them."], "products_less_reactants": {"enthalpy_at_298_K_kJ_per_mol": {"ωB97M-V": 203.5, "PBE0-D3(BJ)": 195.9, "r²SCAN-D4": 191.0, "ωB97M(2)": 242.4, "CCSD(T)": 227.3}, "agreement": "The 5 values agree on its sign. They span 51 kJ/mol, or 25% of ωB97M-V's.", "its_parts_kJ_per_mol": {"ωB97M-V electronic energy": 218.6, "spin–orbit shift": -1.2, "PBE0-D3(BJ) zero-point energy": -17.4, "heating to 298 K": 3.5}, "PBE0-D3(BJ)_entropy_at_298_K_J_per_mol_K": 192, "ωB97M-V_Gibbs_energy_at_1_bar_kJ_per_mol": {"298 K": 146, "500 K": 107, "700 K": 69}, "D3(BJ)_dispersion's_part_of_PBE0's_value_kJ_per_mol": 24.8}, "the_broken_bond_in_PBE0-D3(BJ)": {"ligand": "allyl", "binds": "by 3 of its 3 possible donor atoms", "distances_Å": {"Rh–C": [2.159, 2.199, 2.214]}, "sum_of_those_bonds'_orders": 1.09, "ligand's_intrinsic_charge_e": -0.24, "ligand's_Bader_charge_e": -0.16, "electronic_energy_to_part_the_unrelaxed_fragments_kJ_per_mol": 319, "their_relaxation_afterwards_kJ_per_mol": {"the rest": -68, "the ligand": -40}}, "ceilings_on_the_rate": {"method": "A rough ceiling, as no path was searched: the equilibrium constant, times the rate at which the two products would rejoin if every collision of hard spheres 5 Å across did so, and at most kT/h. A barrier to rejoining, a change of spin or the need to line up makes the real rate lower, perhaps by powers of ten. It's the forward rate alone, in the high-pressure limit, so a small molecule at a reactor's pressure can be far slower, and a surface far faster. The rates aren't checked against measurements, and an error of 10 kJ/mol changes one 8-fold at 300 °C. The methods share their entropies, whose error can be tenfold too, and isn't in the spread.", "200 °C": {"log10_of_the_rate_per_s": {"ωB97M-V": -2.6, "PBE0-D3(BJ)": -1.7, "r²SCAN-D4": -1.2, "ωB97M(2)": -6.9, "CCSD(T)": -5.2}, "spread_across_methods_in_powers_of_ten": 5.7, "in_ωB97M-V": {"set_by": "the products' parting", "ΔH_kJ_per_mol": 203, "log10_of_the_prefactor_of_exp(−ΔH/RT)_per_s": 19.8}}, "300 °C": {"log10_of_the_rate_per_s": {"ωB97M-V": 1.3, "PBE0-D3(BJ)": 2.0, "r²SCAN-D4": 2.4, "ωB97M(2)": -2.3, "CCSD(T)": -0.9}, "spread_across_methods_in_powers_of_ten": 4.7, "in_ωB97M-V": {"set_by": "the products' parting", "ΔH_kJ_per_mol": 202, "log10_of_the_prefactor_of_exp(−ΔH/RT)_per_s": 19.7}}, "400 °C": {"log10_of_the_rate_per_s": {"ωB97M-V": 4.0, "PBE0-D3(BJ)": 4.6, "r²SCAN-D4": 5.0, "ωB97M(2)": 1.0, "CCSD(T)": 2.2}, "spread_across_methods_in_powers_of_ten": 4.0, "in_ωB97M-V": {"set_by": "the products' parting", "ΔH_kJ_per_mol": 201, "log10_of_the_prefactor_of_exp(−ΔH/RT)_per_s": 19.6}}}, "species": [{"species": "Rh(allyl)3", "name": "tris(allyl)rhodium", "formula": "C9H15Rh", "spin": "singlet", "spins_tried": ["singlet", "triplet", "quintet"], "starts_relaxed": {"by the learned potential": 54, "by DFT, until clearly higher": 5}, "in_PBE0-D3(BJ)": {"bonds_to_the_centre": [{"ligand": "allyl", "count": 2, "binds": "by 3 of its 3 possible donor atoms", "distances_Å": {"Rh–C": [2.123, 2.188, 2.199]}, "sum_of_those_bonds'_orders": 1.15, "ligand's_intrinsic_charge_e": -0.29}, {"ligand": "allyl", "count": 1, "binds": "by 3 of its 3 possible donor atoms", "distances_Å": {"Rh–C": [2.159, 2.199, 2.214]}, "sum_of_those_bonds'_orders": 1.09, "ligand's_intrinsic_charge_e": -0.24}], "angles_degrees": {"allyl–Rh–allyl": [117, 121, 123]}, "centre's_charge_e": {"intrinsic": 0.8, "Bader": 0.53}, "dipole_moment_D": 0.4, "highest_filled_level_eV": -5.99, "orbital_gap_eV": 5.68, "zero_point_energy_kJ_per_mol": 561.8, "entropy_at_298_K_J_per_mol_K": 432, "strongest_harmonic_infrared_bands_[cm⁻¹,km/mol]": [[552, 23], [929, 21], [3147, 44], [3152, 27], [3237, 40]], "atoms_Å": "Rh 0.000 0.000 0.000; C -0.925 1.067 1.672; C -1.582 1.341 0.456; C -2.160 0.294 -0.287; H -0.368 1.860 2.157; H -1.304 0.300 2.334; H -1.442 2.310 -0.012; H -2.658 -0.520 0.225; H -2.531 0.509 -1.282; C 0.153 -1.731 -1.373; C 0.521 -2.094 -0.071; C -0.383 -1.924 0.993; H 0.909 -1.728 -2.149; H -0.866 -1.863 -1.713; H 1.566 -2.280 0.151; H -0.024 -2.069 2.004; H -1.436 -2.128 0.843; C 0.834 1.337 -1.521; C 1.476 1.505 -0.281; C 2.141 0.416 0.313; H 1.264 0.684 -2.269; H 0.215 2.138 -1.908; H 1.271 2.391 0.310; H 2.671 -0.288 -0.320; H 2.528 0.520 1.319"}}, {"species": "Rh(allyl)2", "name": "bis(allyl)rhodium", "formula": "C6H10Rh", "spin": "doublet", "⟨S²⟩_in_ωB97M-V": 0.753, "spins_tried": ["doublet", "quartet"], "starts_relaxed": {"by the learned potential": 38, "by DFT, until clearly higher": 4}, "in_PBE0-D3(BJ)": {"bonds_to_the_centre": [{"ligand": "allyl", "count": 2, "binds": "by 3 of its 3 possible donor atoms", "distances_Å": {"Rh–C": [2.094, 2.149, 2.149]}, "sum_of_those_bonds'_orders": 1.37, "ligand's_intrinsic_charge_e": -0.3}], "angles_degrees": {"allyl–Rh–allyl": [155]}, "centre's_charge_e": {"intrinsic": 0.6, "Bader": 0.41}, "centre's_intrinsic_spin_population": 0.76, "dipole_moment_D": 0.38, "highest_filled_level_eV": -5.67, "orbital_gap_eV": 3.17, "zero_point_energy_kJ_per_mol": 370.6, "entropy_at_298_K_J_per_mol_K": 366, "strongest_harmonic_infrared_bands_[cm⁻¹,km/mol]": [[527, 25], [910, 23], [1530, 23], [3139, 26], [3226, 16]], "atoms_Å": "Rh 0.000 0.000 0.000; C 0.602 -1.364 -1.548; C 1.390 -1.517 -0.386; C 0.754 -1.831 0.835; H -0.264 -1.998 -1.708; H 1.060 -0.977 -2.450; H 2.422 -1.179 -0.386; H 1.328 -1.803 1.753; H -0.102 -2.498 0.849; C -1.481 0.572 1.448; C -1.408 1.501 0.387; C -1.628 1.049 -0.932; H -2.212 -0.229 1.423; H -1.166 0.876 2.439; H -0.972 2.481 0.557; H -2.370 0.283 -1.131; H -1.427 1.719 -1.760"}}, {"species": "allyl", "name": "allyl radical", "formula": "C3H5", "smiles": "[CH2]C=C", "spin": "doublet", "⟨S²⟩_in_ωB97M-V": 0.783}], "notes_on_the_results": {"doubts": ["The reaction energy by ωB97M(2) lies 39 kJ/mol outside the range of ωB97M-V, PBE0-D3(BJ) and r²SCAN-D4. Either side may be wrong, as where one determinant describes a species badly.", "The DFT code warned of allyl in CCSD(T) (reference not lowest), so that method's value is less sure."]}, "run_times": ["search over shapes, conformers and spins, with the learned potential OrbMol-v2, 3 runs (8 to 25 atoms): 24 to 448 s each on 4 vCPUs (AMD EPYC).", "PBE0-D3(BJ) relaxations and vibrations, in the DFT code (25 atoms): 308 s on 16 vCPUs (AMD EPYC).", "single points in four functionals, with PBE0's charges and bond orders, in the DFT code (25 atoms): 114 s on 16 vCPUs (AMD EPYC).", "PBE0-D3(BJ) relaxations and vibrations, in the DFT code (17 atoms): 559 s on 8 vCPUs (AMD EPYC).", "single points in four functionals, with PBE0's charges and bond orders, in the DFT code (17 atoms): 201 s on 8 vCPUs (AMD EPYC).", "PBE0-D3(BJ) relaxations and vibrations, in the DFT code (8 atoms): 36 s on 4 vCPUs (AMD EPYC).", "single points in four functionals, with PBE0's charges and bond orders, in the DFT code (8 atoms): 14 s on 4 vCPUs (AMD EPYC).", "PBE0 single points without and with spin–orbit coupling, in the DFT code (25 atoms): 18 s on 8 vCPUs (AMD EPYC).", "CCSD(T) in a triple-zeta basis, and MP2 in a quadruple-zeta one, in the DFT code (25 atoms): 34 s on one H200.", "PBE0 single points without and with spin–orbit coupling, in the DFT code, 2 runs (8 to 17 atoms): 6 to 110 s each on 4 vCPUs (AMD EPYC).", "CCSD(T) in a triple-zeta basis, and MP2 in a quadruple-zeta one, in the DFT code, in which at least one calculation stopped for want of memory (17 atoms): 234 s on 16 vCPUs (AMD EPYC).", "CCSD(T) in a triple-zeta basis, and MP2 in a quadruple-zeta one, in the DFT code (17 atoms): 1,042 s on 32 vCPUs (AMD EPYC).", "CCSD(T) in a triple-zeta basis, and MP2 in a quadruple-zeta one, in the DFT code, 2 runs (8 atoms): 27 to 34 s each on 8 vCPUs (AMD EPYC).", "PBE0-D3(BJ) single points of the two unrelaxed fragments, in the DFT code (17 atoms): 9 s on 8 vCPUs (AMD EPYC)."]}